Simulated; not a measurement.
{"formula": "GaSb", "space_group": "F-43m", "property": "the optical frequencies, with the atoms that move in each", "method": {"name": "lattice dynamics at Γ, starting from the crystal as relaxed in HSE06", "program": "our DFT code", "run_in": "HSE06", "as_run": ["Our DFT code calculated the vibrations at Γ by perturbation theory in HSE06, for the relaxed crystal."], "in_general": "The harmonic frequencies at the zone centre of the primitive cell are calculated in the ground state's own method and magnetic order, for a metal or an insulator. They leave out the longitudinal shift, anharmonicity and the rest of the zone, so they can't show that a crystal is stable. Against 15 or more crystals' measurements, r²SCAN's and HSE06's highest frequency was typically 2 or 3% off, more if soft. Our DFT code gives the force constants, or VASP the forces on displaced atoms, from which our own scripts take them. The scripts impose the crystal's symmetry and the acoustic sum rule, and find the modes."}, "notes": ["Our DFT code calculated the vibrations at Γ by perturbation theory in HSE06, for the relaxed crystal."], "structure": {"cell": {"a": 6.14}, "sites": [["Ga", "4a", 0, 0, 0], ["Sb", "4c", 0.25, 0.25, 0.25]], "relaxed_in": "HSE06", "starting_structure": "a calculated one from the Materials Project"}, "values": {"lowest_optical_vibration_at_Γ_in_cm⁻¹": 226, "highest_vibration_at_Γ_without_the_longitudinal_shift_in_cm⁻¹": 226}, "notes_on_the_results": {"notes": ["Optical vibrations at Γ in cm⁻¹: 226 (×3). Its kinetic energy is 64% Ga and 36% Sb. In a polar crystal these are the transverse frequencies.", "Each element's frequency in cm⁻¹, if one of its atoms moved in every primitive cell, all in step, with the other atoms held, as a root mean square over sites and directions: Ga 180 and Sb 136. The root mean square of all the frequencies at Γ, with the three acoustic ones as zero, is 160 cm⁻¹."]}, "run_times": {"this_calculation": ["Our DFT code, HSE06 DFPT Γ-point phonons with their ground state (2 atoms, 9×9×9 k-mesh): 77 s on 32 vCPUs (AMD EPYC)."]}}